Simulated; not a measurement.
{"formula": "MnIrSe4", "space_group": "P2/m", "property": "electric field gradients and quadrupole couplings", "method": {"name": "r²SCAN+rVV10", "program": "dft", "known_error": "These runs use the DFT code's usual PAW data, as the ground state did."}, "notes": ["The gradients are for atoms at rest. Vzz is the tensor's principal value of largest size. A coupling is the size of eQVzz/h, for the isotope's tabulated quadrupole moment Q (Stone, IAEA, INDC(NDS)-0833, 2021). A site's number counts its element's sites in the structure's order.", "Spin–orbit coupling is left out, which can move the gradients at and beside Ir. In our tests it moved some heavy elements' by next to nothing, and Bi's in Bi₂Se₃ by over half.", "The gradients are those of the magnetic state, whose order, uneven filling of the orbitals or slight distortion can give a site a gradient or an asymmetry that the structure's symmetry forbids. Where it makes a site's atoms differ, the largest is given. An NQR line leaves out the hyperfine field of that order, which would split it.", "The remaining notes are on the crystal's structure and ground state.", "Without a U, r²SCAN+rVV10 can turn an insulating sulfide or selenide with moments into a metal, as r²SCAN did GaV₄S₈ in our tests, though most such metals had no gap in HSE06 either.", "r²SCAN+rVV10 can give a metal moments that are too large, or that the real one lacks, and can choose the wrong order."], "caution": "Some of these results are doubtful; see the notes after them.", "values": {"sites": {"Mn": {"Vzz_1e21_V_per_m2": 2.26, "asymmetry": 0.54, "isotope": "55Mn", "quadrupole_coupling_size_MHz": 18.0, "highest_NQR_line_MHz": 5.14}, "Ir": {"Vzz_1e21_V_per_m2": -9.41, "asymmetry": 0.36, "Vzz_axis": "along b", "isotope": "191Ir", "quadrupole_coupling_size_MHz": 186, "highest_NQR_line_MHz": 94.9}, "Se1": {"Vzz_1e21_V_per_m2": 4.77, "asymmetry": 0.94}, "Se2": {"Vzz_1e21_V_per_m2": -5.78, "asymmetry": 0.29}}}, "structure": {"cell": {"a": 5.295, "b": 3.674, "c": 6.221, "beta": 89.67}, "sites": [["Mn", "1a", 0, 0, 0], ["Ir", "1f", 0, 0.5, 0.5], ["Se", "2m", 0.2556, 0, 0.6574], ["Se", "2n", 0.2515, 0.5, 0.1617]], "relaxed_in": "r²SCAN+rVV10", "starting_structure": "a calculated one from the Alexandria database"}, "ground_state": {"method": "r²SCAN+rVV10", "program": "dft", "energy_above_hull_meV_per_atom": 55, "magnetic_order": "antiferromagnetic"}, "notes_on_the_results": {"notes": ["By Löwdin's projections in the DFT code, Ir's d orbitals hold 7.87 electrons, and dxy + dx²−y² − (dxz + dyz)/2 − dz² is −0.06, with z along the axis of Vzz. These counts move charge from anions to cations, so they compare only between sites with like neighbours, and to about 0.03 electron. A positive imbalance makes Vzz more positive, but uneven p orbitals, which aren't counted, often outweigh it.", "The gradient at Ir is less sure than the known error says.", "At Mn, Se1 and Se2, a coarser mesh of k-points may change the gradient by up to a quarter, or by 0.04 × 10²¹ V/m² where it is small.", "Where the asymmetry is near 1, Vzz's sign and axis say little."]}, "run_times": {"this_property": ["r²SCAN+rVV10 single point with electric field gradients (12 atoms, 756 k-points, spin-polarised): 70 s on 16 vCPUs (AMD EPYC).", "r²SCAN+rVV10 single point with electric field gradients on a coarser k-mesh as a check (12 atoms, 360 k-points, spin-polarised): 57 s on 16 vCPUs (Intel Xeon).", "r²SCAN+rVV10 single point (12 atoms, 360 k-points, spin-polarised): 48 s on 16 vCPUs (AMD EPYC).", "Together these used 47 vCPU-minutes."]}}